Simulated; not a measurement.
{"formula": "NdP", "space_group": "Fm-3m", "property": "optical response and colour of a metal", "method": {"name": "r²SCAN", "program": "our DFT code", "known_error": "In our tests on 21 metals, its reflectance near 633 nm missed the measured one by 4 percentage points in the median, but by 19 to 28 in copper, TiN and AuAl₂, and in an earlier test by 38 in VN."}, "notes": ["The spectrum is that of independent particles, without local fields or spin–orbit coupling. The free electrons' damping isn't calculated, but taken as 0.1 eV. The transitions between bands are smeared by 0.1 eV, and their lifetimes, which would smooth peaks and dips, are left out.", "A reflectance is a flat surface's at normal incidence, and the colour is that of its mirror reflection in daylight. They and ε are means over polarisations. The film is free-standing and has that mean ε, and the sunlight is AM1.5G. The sphere is far smaller than the wavelength, and a value for a range is a mean over photon energy.", "The 4f electrons of Nd are held in the core, so every transition from or to them is missing.", "The lowest plasmon is taken as the first energy at which ε₁ rises through zero with an ε₂ under 2, or under 5 if that zero is sharp. The strongest peak of energy loss can lie far higher. Over 8 eV ε₁ often grazes zero, so the plasmon can be many eV wide, and another zero could have counted. Its energy hasn't been tested against measurement.", "The remaining notes are on the crystal's structure and ground state.", "Nd is calculated as trivalent, with its 4f electrons held in the core, so their moment and levels are left out. Its PAW file is pslibrary's, regenerated with an added f projector that was set by agreement with VASP."], "structure": {"cell": {"a": 5.907}, "sites": [["Nd", "4a", 0, 0, 0], ["P", "4b", 0.5, 0.5, 0.5]], "relaxed_in": "r²SCAN", "starting_structure": "a measured one from the Crystallography Open Database"}, "values": {"unscreened_plasma_energy_of_free_electrons_eV": 1.78, "lowest_plasmon_eV": 10.72, "interband_onset_eV": null, "reflectance_percent": {"450 nm": 33, "550 nm": 32, "633 nm": 34, "650 nm": 35}, "permittivity_at_633_nm": {"ε1": 6.9, "ε2": 9.0}, "interband_ε2": {"0.5 eV": 5.3, "0.75 eV": 12, "1 eV": 11, "1.25 eV": 11, "1.5 eV": 11, "2 eV": 8.7, "3 eV": 8.6, "5 eV": 8.6}, "colour_CIELAB": {"L*": 64, "a*": 2, "b*": -1, "C*": 2}, "sunlight_absorbed_by_an_opaque_piece_percent": 64, "daylight_through_a_10_nm_film_percent": 45, "absorption_of_a_small_sphere_in_water_um2_per_um3": {"400 to 700 nm": 12, "700 to 1350 nm": 5.7}, "mean_interband_ε2_from_800_to_2500_nm": 11}, "ground_state": {"method": "r²SCAN", "program": "our DFT code", "energy_above_hull_meV_per_atom": 0, "magnetic_order_without_4f_moments": "none"}, "notes_on_the_results": {"notes": ["The mean ε₁ first rises through zero at 0.37 eV, but with an ε₂ of 7.5 that is too damped to count as a plasmon. The lowest zero that is sharp, or has little loss, is the plasmon at 10.72 eV.", "Up to 8 eV, the mean ε₂ of the transitions between bands has local peaks of 12 at 0.8 eV, 9.7 at 4.0 eV and 7.0 at 7.6 eV. It is already over 1 at 0.3 eV, the lowest energy that is looked at, so no onset is given. A clear window, in which it stays under 1 just above the plasmon, is looked for only where the plasmon lies under 5 eV.", "The absorption of a small sphere of it in water has no strong, clear peak between 0.5 and 5 eV, but rises to 43 μm² per μm³ by 5 eV. The sphere's plasmon needs ε₁ near −3.5 and a small ε₂."]}, "run_times": {"this_property": ["Our DFT code, r²SCAN single point with independent-particle optics (2 atoms, 11×11×11 k-mesh, 21 empty bands): 13 s on 4 vCPUs (AMD EPYC)."]}}